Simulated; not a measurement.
{"formula": "FeAs2O7", "space_group": "C2", "property": "plasma frequency and Fermi velocity", "method": {"name": "r²SCAN+U (U = 2.5 eV on Fe)", "program": "The DFT code and BoltzTraP2 26.3.1", "known_error": "In our tests on 28 metals, its plasma frequencies missed the measured ones by 13% in the median and were mostly too high, most of all in the magnets Fe and FeSn, at 1.7 and 2.6 times the measured."}, "notes": ["BoltzTraP2 interpolated the bands from 509 irreducible k-points. The sums over the Fermi surface are at 300 K, without spin–orbit coupling. The plasma frequency is Drude's, unscreened. All electrons are taken to have one mean free path λ, which isn't calculated. Correlations that make electrons heavier are left out.", "These figures depend on the U, and this method can leave a real Mott insulator metallic.", "These are the figures of the magnetic order that is given, and can change much with that order.", "The remaining notes are on the crystal's structure and ground state.", "r²SCAN+U can choose the wrong magnetic order, or give one to a crystal that really has none."], "caution": "The crystal's structure or ground state is in some doubt; see the notes after the results.", "values": {"plasma_frequency_eV": 1.71, "rms_fermi_velocity_1e5_m_per_s": 2.8, "resistivity_times_mean_free_path_1e-16_ohm_m2": 49.1, "lowest_plasma_frequency_eV": 1.17, "highest_plasma_frequency_eV": 2.21, "resistivity_times_mean_free_path_along_best_axis_1e-16_ohm_m2": 31.0, "resistivity_times_mean_free_path_along_worst_axis_1e-16_ohm_m2": 88.4, "spin_polarisation_of_current_percent": 100}, "structure": {"cell": {"a": 6.651, "b": 8.015, "c": 4.711, "beta": 102.81}, "sites": [["Fe", "2a", 0, 0, 0], ["As", "4c", 0.2106, 0.3533, 0.4066], ["O", "2b", 0, 0.4515, 0.5], ["O", "4c", 0.1114, 0.8259, 0.2823], ["O", "4c", 0.1405, 0.1638, 0.2783], ["O", "4c", 0.2426, 0.9906, 0.8434]], "relaxed_in": "r²SCAN+U (U = 2.5 eV on Fe)", "starting_structure": "a calculated one from the Alexandria database"}, "ground_state": {"method": "r²SCAN+U", "program": "dft", "energy_above_hull_meV_per_atom": 119, "magnetic_order": "ferromagnetic"}, "notes_on_the_results": {"notes": ["The plasma frequency is 2.21 eV at 25° from the normal to the ab plane, 1.57 along b and 1.17 at 6° from [10−1], with a root mean square of 1.71.", "The resistivity times λ is 31.0 × 10⁻¹⁶ Ω m² at 25° from the normal to the ab plane, 57.0 along b and 88.4 at 6° from [10−1], with a harmonic mean of 49.1.", "The mean plasma frequency is 1.71 eV for the majority spin and 0.00 eV for the minority spin, which add in squares. In these sums the two spins have 0.17 and 0.00 states per eV and atom. With one relaxation time, the current's spin polarisation is 100%, in favour of the majority spin.", "The remaining notes are on the crystal's structure and ground state.", "The crystal comes out as a metal with its U, which suits insulators: a U favours moments, and an order of charges or orbitals that would open a gap can be missed."]}, "run_times": {"this_property": ["r²SCAN+U single point with band energies, 3 runs (10 atoms, 768 k-points, spin-polarised): from 36 s (bands at 320 k-points) to 60 s (bands at 185 k-points) on 16 vCPUs, summing to 2.2 min.", "BoltzTraP2, band interpolation and Boltzmann transport, 2 runs (10 atoms, 4 bands): 4 s (185 irreducible k-points) and 4 s (509 irreducible k-points) on 4 vCPUs (AMD EPYC).", "Together these used 36 vCPU-minutes."]}}